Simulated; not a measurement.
{"formula": "YCuZnP2", "space_group": "P3m1", "property": "spin–orbit splittings at the band edges", "method": {"name": "r²SCAN with spin–orbit coupling", "program": "dft", "known_error": "In our tests on 11 semiconductors with no atom heavier than tellurium, r²SCAN's split-off energies were typically 5% under the measured ones (in Carrier and Wei, arXiv:cond-mat/0403409), while its gaps are usually too narrow, and its spin splittings have had only one test against measurement (Sakano et al., arXiv:1205.3005)."}, "notes": ["The bands, and so the gap, were made self-consistent with spin–orbit coupling, with no atom moved."], "caution": "Some of these results are doubtful; see the notes after them.", "structure": {"cell": {"a": 3.954, "c": 6.54}, "sites": [["Y", "1a", 0, 0, 0], ["Cu", "1b", "1/3", "2/3", 0.3443], ["Zn", "1c", "2/3", "1/3", 0.6078], ["P", "1b", "1/3", "2/3", 0.7277], ["P", "1c", "2/3", "1/3", 0.2415]], "relaxed_in": "r²SCAN", "starting_structure": "a calculated one from the Materials Project"}, "values": {"r²SCAN_gap_without_the_coupling_eV": 0.18, "r²SCAN_gap_with_the_coupling_eV": 0.18, "valence_top_at": "Γ", "conduction_bottom_at": "L", "valence_spin_splitting_meV": 0, "valence_spin_splitting_coefficient_α_eV_Å": 0.07, "conduction_spin_splitting_meV": 0, "conduction_spin_splitting_coefficient_α_eV_Å": "under 0.05"}, "ground_state": {"method": "r²SCAN", "program": "dft", "energy_above_hull_meV_per_atom": 0, "magnetic_order": "none"}, "notes_on_the_results": {"notes": ["r²SCAN's gap with the coupling, 0.18 eV, is well under HSE06's with spin–orbit coupling, 0.49, which can make the spin splittings many times too large.", "Without the coupling, the valence edge at Γ has three levels within 291 meV. With it, the second pair of levels there lies 7.2 meV lower than the first, and the third 296 meV lower. The closest fit to one threefold level has a split-off energy of 11 meV. That doesn't count as a value, since unrelated levels can fit so small an energy by chance.", "Without the coupling, the conduction edge isn't a threefold level that lies clear of the other bands, so it gets no split-off energy.", "Spins at the valence edge: the band's two branches lie within 1 meV of each other. Near Γ they part by 2αk, with a linear coefficient α of 0.07 eV Å along [0 0 1] and next to nothing across it. The two branches carry next to no spin. What they have is about 1% of a full spin, and its share on one axis, 50%, doesn't count.", "Spins at the conduction edge: the band's two branches lie within 1 meV of each other. Near L they have no splitting that is linear in k, or one with a coefficient under 0.05 eV Å.", "The remaining notes are on the crystal's structure and ground state.", "In r²SCAN, a gap as narrow as this crystal's is often half the real one, or less."]}, "run_times": {"this_property": ["r²SCAN+SOC single point with band energies (5 atoms, 196 k-points, with a search for the band edges over many further k-points): 9 s on 16 vCPUs (AMD EPYC)."]}}